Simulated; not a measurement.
{"formula": "Ni5SiSe2", "space_group": "I4/mmm", "property": "one free layer's structure and bands, and the energy to peel it off the crystal", "method": {"name": "r²SCAN+rVV10", "program": "our DFT code", "known_error": "Layers with moments or a Hubbard U are all but untested against measurement, and in our tests of r²SCAN+rVV10 on others its exfoliation energies lay within the wide scatter of measurements for three crystals and 35% under the one measurement for a fourth, and of gapless layers only graphene has been compared, whose work function it put 0.3 eV too low."}, "notes": ["The layer's values leave out spin–orbit coupling.", "The free layer keeps the order of spins that it has within the crystal, and no other was tried.", "r²SCAN can give a metal moments that the real one lacks, so the layer's may be false, and so may the bands that it has with them.", "The shortest contact between the crystal's layers is Se–Se.", "The layer was relaxed with about 14 Å of vacuum between its images, keeping its symmetry, and wasn't tested for distortions or unstable vibrations. Its cell is converged to about 0.3% by its stress, with any steps made between relaxations in fixed cells.", "The space group and the ground state are the bulk crystal's, as are the sizes of the errors in the later notes, though their warnings about the method hold for the layer too."], "caution": "The crystal's structure or ground state is in some doubt; see the notes after the results.", "values": {"exfoliation_energy_meV_per_Å2": 30.0, "exfoliation_energy_meV_per_atom": 47, "layer_band_gap_eV": 0.0, "layer_states_at_fermi_level_per_eV_per_atom": 0.44, "layer_work_function_eV": 4.76, "layer_magnetic_order": "antiferromagnetic", "layer_thickness_between_outermost_nuclei_Å": 6.33, "layer_strain_when_freed_percent": 0.0, "layer_spacing_in_the_crystal_Å": 8.91, "shortest_contact_between_layers_Å": 3.59}, "structure": {"free_layer": {"layer_group_in_its_standard_setting": "p4/mmm", "cell": {"a": 3.54, "b": 3.54, "gamma": 90.0}, "columns": ["element", "x", "y", "height_Å", "moment_within_its_sphere_μB"], "atoms": [["Ni", 0.0, 0.5, -1.666, -0.26], ["Ni", 0.5, 0.0, -1.666, -0.26], ["Ni", 0.0, 0.0, 0.0, 0.0], ["Ni", 0.0, 0.5, 1.666, 0.26], ["Ni", 0.5, 0.0, 1.666, 0.26], ["Si", 0.5, 0.5, 0.0, 0.0], ["Se", 0.0, 0.0, -3.167, -0.04], ["Se", 0.0, 0.0, 3.167, 0.04]], "relaxed_in": "r²SCAN+rVV10"}, "bulk_crystal": {"cell": {"a": 3.54, "c": 17.82}, "sites": [["Ni", "2a", 0, 0, 0], ["Ni", "8g", 0, 0.5, 0.0935], ["Si", "2b", 0, 0, 0.5], ["Se", "4e", 0, 0, 0.1777]], "relaxed_in": "r²SCAN+rVV10", "starting_structure": "a guess, made by putting other elements into another crystal's structure, and relaxing or resizing it with learned potentials"}}, "ground_state": {"method": "r²SCAN+rVV10", "program": "our DFT code", "energy_above_hull_meV_per_atom": 0, "magnetic_order": "antiferromagnetic", "kind_of_order_is_decided_in_this_method": false}, "repeats": [{"of": "the peeling of one layer", "report": ["VASP repeated the free layer in r²SCAN+rVV10, with its atoms where our DFT code left them, and our DFT code's figures are in brackets: it has no gap either, its highest filled level lies 4.76 eV below the vacuum's (4.76) and the exfoliation energy is 29.2 meV/Å² (30.0)."]}], "notes_on_the_results": {"notes": ["The remaining notes are on the crystal's structure and ground state.", "The magnetic order is undecided, since the lowest states are too close to rank with confidence. Only some starts reach its moments, and DFT often gives such a metal moments that the real one lacks, so this one's may not be real."]}, "run_times": {"this_property": ["Our DFT code, r²SCAN+rVV10 single point, 2 runs (8 atoms, 2,048 k-points, spin-polarised): 77 s to 1.7 min each on 16 vCPUs (AMD EPYC).", "Our DFT code, r²SCAN+rVV10 single point, 2 runs (8 atoms, 256 k-points, spin-polarised, cell with vacuum): 42 to 43 s each on 4 vCPUs (AMD EPYC).", "Our DFT code, r²SCAN+rVV10 relaxation in a fixed cell, 2 runs (8 atoms, 256 k-points, spin-polarised, cell with vacuum): 18 s (4 steps) and 19 s (3 steps) on 16 vCPUs (AMD EPYC).", "Our DFT code, r²SCAN+rVV10 single point with band energies (8 atoms, 256 k-points, bands at 100 k-points, spin-polarised, cell with vacuum): 34 s on 16 vCPUs (AMD EPYC).", "Together these used 73 vCPU-minutes."]}}